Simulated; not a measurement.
{"formula": "Ca4Cu3Al", "space_group": "Pmm2", "property": "plasma frequency and Fermi velocity", "method": {"name": "r²SCAN", "program": "The DFT code and BoltzTraP2 26.3.1", "known_error": "In our tests on 28 metals, its plasma frequencies missed the measured ones by 13% in the median and were mostly too high, most of all in the magnets Fe and FeSn, at 1.7 and 2.6 times the measured."}, "notes": ["BoltzTraP2 interpolated the bands from 1204 irreducible k-points. The sums over the Fermi surface are at 300 K, without spin–orbit coupling. The plasma frequency is Drude's, unscreened. All electrons are taken to have one mean free path λ, which isn't calculated. Correlations that make electrons heavier are left out."], "values": {"plasma_frequency_eV": 3.95, "rms_fermi_velocity_1e5_m_per_s": 4.87, "resistivity_times_mean_free_path_1e-16_ohm_m2": 16.8, "lowest_plasma_frequency_eV": 2.98, "highest_plasma_frequency_eV": 4.74, "resistivity_times_mean_free_path_along_best_axis_1e-16_ohm_m2": 12.0, "resistivity_times_mean_free_path_along_worst_axis_1e-16_ohm_m2": 27.1}, "structure": {"cell": {"a": 4.261, "b": 4.264, "c": 10.953}, "sites": [["Ca", "1a", 0, 0, 0], ["Ca", "1b", 0, 0.5, 0.301], ["Ca", "1c", 0.5, 0, 0.5085], ["Ca", "1d", 0.5, 0.5, 0.7839], ["Cu", "1a", 0, 0, 0.7003], ["Cu", "1b", 0, 0.5, 0.5919], ["Cu", "1c", 0.5, 0, 0.2069], ["Al", "1d", 0.5, 0.5, 0.0922]], "relaxed_in": "r²SCAN", "starting_structure": "a calculated one from the Alexandria database"}, "ground_state": {"method": "r²SCAN", "program": "dft", "energy_above_hull_meV_per_atom": 55, "magnetic_order": "none"}, "notes_on_the_results": {"notes": ["The plasma frequency is 4.74 eV along b, 3.91 along a and 2.98 along c, with a root mean square of 3.95. On their own k-mesh, these sums have 0.63 states per eV and atom at the Fermi level.", "The resistivity times λ is 12.0 × 10⁻¹⁶ Ω m² along b, 17.0 along a and 27.1 along c, with a harmonic mean of 16.8."]}, "run_times": {"this_property": ["r²SCAN single point with band energies (8 atoms, 240 k-points, bands at 82 k-points): 30 s on 4 vCPUs (AMD EPYC).", "r²SCAN single point with band energies, 6 runs (8 atoms, 240 k-points): from 10 s (bands at 180 k-points) to 36 s (bands at 1,204 k-points) on 16 vCPUs (AMD EPYC), summing to 2.0 min.", "BoltzTraP2, band interpolation and Boltzmann transport, 4 runs (8 atoms, 8 bands): from 5 s (180 irreducible k-points) to 13 s (1,204 irreducible k-points) on 4 vCPUs (Intel Xeon), summing to 34 s.", "Together these used 36 vCPU-minutes."]}}